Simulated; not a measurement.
{"formula": "RhBi2", "space_group": "C2/m", "property": "orbital make-up of the electronic states", "method": {"name": "r²SCAN+rVV10, with Löwdin's projections of the states", "program": "our DFT code", "known_error": "In our tests on 61 crystals, our DFT code and VASP agreed within 0.05 eV on a centre and 1 point on a share nine times in ten, but another choice of orbitals often changes a share by 10 to 60% of itself, and typically moves a centre by 0.1 eV, or by 0.3 for an early metal's d and 0.7 for a metal's p."}, "notes": ["Our DFT code projects the states on free atoms' orbitals, made orthogonal by Löwdin's method, and our own script averages over energy, so counts and shares are approximate.", "A shell's centre is the mean energy of the middle 80% of its filled states, over all its element's atoms, and its marks are the means around their 10% and 90% points. Its count includes its share of the bonds, so a formally empty shell has one too.", "Energies are from the Fermi level, and states are counted down to −12 eV, or −17 for Bi 6s and Bi 6p. A shell may have gaps between its marks, so its centre is a mean and needn't be a level. Weight in a distant band can pull a mark far out, and the centre too.", "Densities of states are of both spins, and are converged to about 5%, except beside narrow peaks and in dips. Those at the Fermi level are averaged over about 0.1 eV, so beside a steep edge they take in its tail.", "The rest of the states lies in shells that aren't named, such as most elements' outer s, or in no orbital, as between the atoms. Most metals' empty p shells aren't projected on, so their neighbours' counts and shares take in part of that weight.", "These states are calculated without spin–orbit coupling, which would split Bi 6p."], "values": {"filled_shells": {"Rh 4d": {"electrons_per_atom": 8.4, "centre_eV": -2.56, "lower_mark_eV": -4.4, "upper_mark_eV": -1.1}, "Bi 6s": {"electrons_per_atom": 1.8, "centre_eV": -10.94, "lower_mark_eV": -12.4, "upper_mark_eV": -5.7}, "Bi 6p": {"electrons_per_atom": 3.0, "centre_eV": -3.07, "lower_mark_eV": -6.1, "upper_mark_eV": -0.7}}, "states_at_the_fermi_level_per_eV_per_atom": 0.51, "mean_states_per_eV_per_atom_in_ranges_from_the_fermi_level": {"−1.5 to 0 eV": 0.65, "−0.3 to 0 eV": 0.5, "0 to 0.3 eV": 0.5, "0 to 1.5 eV": 0.46}, "shares_at_the_fermi_level_percent": {"Bi 6p": 59, "Rh 4d": 32, "Bi 6s": 5, "the rest": 4}, "states_at_the_fermi_level_per_eV_per_atom_of_its_element": {"Rh 4d": 0.49, "Bi 6s": 0.036, "Bi 6p": 0.45}}, "structure": {"cell": {"a": 12.789, "b": 4.2, "c": 5.758, "beta": 104.36}, "sites": [["Rh", "4i", 0.2311, 0, 0.3251], ["Bi", "4i", 0.1567, 0, 0.8227], ["Bi", "4i", 0.4105, 0, 0.6997]], "relaxed_in": "r²SCAN+rVV10", "starting_structure": "a calculated one from the Alexandria database"}, "ground_state": {"method": "r²SCAN+rVV10", "program": "our DFT code", "energy_above_hull_meV_per_atom": 56, "magnetic_order": "none"}, "notes_on_the_results": {"notes": ["Within 1.5 eV of the Fermi level the density of states, per eV and atom and averaged over about 0.1 eV, is highest (1.21) at the lower end of that range. Within 1.5 eV of the Fermi level it is lowest (0.40) at +0.95 eV.", "The remaining notes are on the crystal's structure and ground state.", "The crystal lies 56 meV per atom above another structure of this formula, a measured one (COD 1540264) in space group P2_1/c."]}, "run_times": {"this_property": ["Our DFT code, r²SCAN+rVV10 single point with density of states (6 atoms, 567 k-points, 3,468-point k-mesh for the density of states): 85 s on 16 vCPUs (Intel Xeon)."]}}